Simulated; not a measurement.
{"formula": "Tl2BiW3O12", "space_group": "R-3m", "property": "magnetic ground state among collinear orders", "method": {"name": "r²SCAN", "program": "dft", "known_error": "On oxides and halides that come out as metals without a U in our tests, it told rightly whether a magnet has a net moment or is an antiferromagnet in 25 of 44, and gave moments to 32 of 38 that have no magnetic order. Its competing phases and elements may have used any of our builds. Put on one zero, their energies agreed within 0.13 meV per atom in nine of ten, but about one magnetic run in fifty ended in another state."}, "notes": ["The moments are spins alone, and a site's is that within a sphere whose radius is about 0.4 of its atom's shortest bond.", "A label such as O2 counts that element's sites, in the structure's order.", "The values with spin–orbit coupling rest on a further run, with no atom moved and the spins started along c. All the others leave it out.", "Without a U, r²SCAN can turn an insulating oxide or halide with moments into a metal.", "r²SCAN can give a metal moments that are too large, or that the real one lacks, and can choose the wrong order."], "caution": "Some of these results are doubtful; see the notes after them.", "values": {"magnetic_order": "ferromagnetic", "kind_of_order_is_decided_in_this_method": false, "net_moment_μB_per_formula_unit": 0.8, "magnetisation_T": 0.032, "site_moments_μB": {"Bi": 0.09, "O2": 0.09}, "spin_polarisation_at_fermi_level_percent": -33, "with_spin_orbit": {"net_spin_moment_μB_per_formula_unit": 0.71}, "without_it_on_the_same_k_points": {"net_spin_moment_μB_per_formula_unit": 0.73}, "list_of_orders": [{"order": "parallel spins", "energy_meV_per_magnetic_atom": 0}, {"order": "no moments", "energy_meV_per_magnetic_atom": 1.6}]}, "structure": {"cell": {"a": 7.366, "c": 18.517}, "sites": [["Tl", "6c", 0, 0, 0.346], ["Bi", "3a", 0, 0, 0], ["W", "9d", 0.5, 0, 0.5], ["O", "18h", 0.1201, 0.8799, 0.1772], ["O", "18h", 0.147, 0.853, 0.9348]], "relaxed_in": "r²SCAN", "starting_structure": "a calculated one from the Alexandria database"}, "ground_state": {"method": "r²SCAN", "program": "dft", "energy_above_hull_meV_per_atom": 92}, "notes_on_the_results": {"notes": ["By their coarse meshes of k-points, the list's energies can be several meV off.", "The polarisation is averaged over about 0.1 eV, and is negative since it favours the minority spin.", "The magnetic order is undecided, since the lowest states are too close to rank with confidence. One of them has no moments, and the values are for another.", "No state is clearly lower than this one, of those found from seven collinear starts. The list's distances and energies, per magnetic atom, are from rougher runs with fewer k-points, on the structure relaxed from parallel spins. With the two compared states relaxed and with the full k-points, the best other state lies 1.4 meV per magnetic atom higher. One rougher run, whose opposed spins are slight within the atomic spheres, ended 1.8 meV per magnetic atom below parallel spins, and isn't counted among the other states. The atoms that count as magnetic here are all of the Bi and half of the O.", "The ground state's Fermi level lies about 0.4 eV above a gap of about 1.0 eV, with 1 electron between them for every 18 atoms, and about 0.7 eV below a gap of about 0.9 eV, with 1 hole between them for every 18 atoms. The minority spin has a gap of 1.40 eV, with the Fermi level within 0.05 eV of its upper edge."]}}